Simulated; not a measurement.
{"formula": "Ba2ZnO3", "space_group": "C2/c", "property": "Seebeck coefficient against doping and temperature", "of": {"carriers": "electrons"}, "method": {"name": "Boltzmann equation at a constant relaxation time, on r²SCAN's bands with spin–orbit coupling", "program": "The DFT code and BoltzTraP2 26.3.1", "known_error": "In our only tests with gaps over 1 eV in r²SCAN, on three oxides and TiCoSb, whose gaps reach 2.2 eV, it fell short of all 14 measured coefficients, typically by a third. Our checks add no k-points between the lines that a note describes, so a value can occasionally be off by several times what they show, above all where many bands cross near an edge, as in a supercell."}, "notes": ["Each mass is that of one parabolic band with as many electrons and the same conductivity or Seebeck coefficient.", "The values without an axis are for grains of all orientations side by side. In so low a symmetry the axes are the conductivity's principal ones, which are found anew at each doping and temperature.", "While one sign of carrier conducts, the coefficient depends on how the relaxation time changes with energy, and not on its length. The second set of values has scattering in proportion to the density of states, which in doped crystals missed measurements by more, nearly always falling short, and sometimes had the wrong sign.", "Doping only moves the Fermi level in the static crystal's bands, which is crude at 10²¹ per cm³. Phonon drag and polarons are left out, and whether the crystal can be so doped or so heated isn't calculated.", "The remaining notes are on the crystal's structure and ground state.", "The gap in r²SCAN is typically 20 to 30% too narrow, by our tests."], "values": {"net_doping_per_cm3": [1e+18, 1e+19, 1e+20, 1e+21], "seebeck_coefficient_microvolt_per_K": {"300 K": [-371, -184, -59, -42], "600 K": [-474, -282, -134, -76], "900 K": [-564, -370, -204, -104]}, "seebeck_coefficient_with_scattering_by_density_of_states_microvolt_per_K": {"300 K": [-324, -142, -17, -8], "600 K": [-409, -216, -45, 15], "900 K": [-468, -271, -89, 17]}, "seebeck_coefficient_by_axis_microvolt_per_K": {"best conducting": {"300 K": [-371, -184, -59, -51], "600 K": [-474, -281, -132, -91], "900 K": [-559, -365, -197, -124]}, "second": {"300 K": [-371, -184, -62, -38], "600 K": [-479, -287, -147, -67], "900 K": [-582, -388, -226, -89]}, "third": {"300 K": [-370, -183, -56, -31], "600 K": [-470, -277, -121, -60], "900 K": [-549, -353, -183, -86]}}, "conductivity_over_relaxation_time_1e18_per_ohm_m_s": {"300 K": [0.071, 0.7, 6.3, 31], "600 K": [0.065, 0.64, 5.5, 29], "900 K": [0.052, 0.51, 4.5, 27]}, "conductivity_over_relaxation_time_by_axis_1e18_per_ohm_m_s": {"best conducting": {"300 K": [0.08, 0.79, 7.1, 39], "600 K": [0.073, 0.72, 6.1, 38], "900 K": [0.058, 0.57, 5.0, 36]}, "second": {"300 K": [0.07, 0.69, 6.2, 33], "600 K": [0.065, 0.64, 5.6, 31], "900 K": [0.055, 0.54, 4.9, 28]}, "third": {"300 K": [0.064, 0.63, 5.6, 20], "600 K": [0.057, 0.56, 4.7, 19], "900 K": [0.044, 0.43, 3.6, 17]}}, "fermi_level_above_the_conduction_band_bottom_eV": {"300 K": [-0.05, 0.03, 0.18, 0.4], "600 K": [-0.15, -0.03, 0.15, 0.39], "900 K": [-0.3, -0.11, 0.09, 0.36]}, "conductivity_mass_in_electron_masses": {"300 K": [0.4, 0.4, 0.45, 0.92], "600 K": [0.43, 0.44, 0.51, 0.97], "900 K": [0.54, 0.55, 0.63, 1.0]}, "seebeck_mass_in_electron_masses": {"300 K": [0.38, 0.39, 0.43, 1.4], "600 K": [0.43, 0.44, 0.56, 1.3], "900 K": [0.58, 0.59, 0.71, 1.3]}, "highest_power_factor_over_relaxation_time_1e10_W_per_m_K2_s": {"300 K": 6.0, "600 K": 17, "900 K": 30}, "doping_at_that_power_factor_per_cm3": {"300 K": 6e+20, "600 K": 7e+20, "900 K": 8e+20}, "seebeck_coefficient_at_that_power_factor_microvolt_per_K": {"300 K": -52, "600 K": -87, "900 K": -115}, "with_a_coefficient_of_at_least_100_microvolt_per_K": {"highest_power_factor_over_relaxation_time_1e10_W_per_m_K2_s": {"300 K": 2.6, "600 K": 16}, "doping_at_that_power_factor_per_cm3": {"300 K": 2e+19, "600 K": 4e+20}, "seebeck_coefficient_at_that_power_factor_microvolt_per_K": {"300 K": -131, "600 K": -101}}, "gap_of_these_bands_eV": 3.44}, "structure": {"cell": {"a": 5.849, "b": 11.374, "c": 12.585, "beta": 93.29}, "sites": [["Ba", "8f", 0.2336, 0.2051, 0.3474], ["Ba", "8f", 0.2409, 0.1037, 0.925], ["Zn", "8f", 0.2294, 0.4983, 0.8362], ["O", "4e", 0, 0.003, 0.25], ["O", "4e", 0, 0.4063, 0.25], ["O", "8f", 0.1818, 0.3297, 0.8669], ["O", "8f", 0.2271, 0.0985, 0.5352]], "relaxed_in": "r²SCAN", "starting_structure": "a measured one from the Crystallography Open Database"}, "ground_state": {"method": "r²SCAN", "program": "dft", "energy_above_hull_meV_per_atom": 0, "magnetic_order": "none"}, "notes_on_the_results": {"notes": ["The bands have a gap of 3.44 eV, against a gap of 3.44 eV without spin–orbit coupling.", "The sums count the calculated bands' states within 1.2 eV of the band edges, with BoltzTraP2's limit on the Fermi function's argument (fd._FD_XMAX) set to 60. For the second set, our script finds the mean squared velocity at each energy in bins of 0.005 meV, on up to eight randomly shifted k-meshes.", "BoltzTraP2 interpolated the bands from 359 k-points that symmetry leaves distinct, and misses further points near the edges by about 1 meV. The crystal's lattice planes lie up to 12.6 Å apart, so each k-point near a band edge was put on a line of 12 across the zone, at right angles to those planes. As a check, the sums were repeated with lines of half as many, and with a Fourier series that is smoother from one line to the next, each time with other random shifts. That changes the given tables of Seebeck coefficients and conductivities by 3% or less, with a coefficient's size taken as at least 86 μV/K and at most 500.", "The highest power factor is sought among the dopings of 10¹⁷ to 10²¹ per cm³ that give the coefficient the carriers' own sign, and leave the Fermi level within 0.5 eV of the gap. At 300 and 600 K its coefficient is under 100 μV/K in size, so the carriers' own conduction of heat would leave a poor thermoelectric."]}, "run_times": {"this_property": ["r²SCAN+SOC single point with band energies, 5 runs (24 atoms, 24 k-points): from 32 s (bands at 26 k-points) to 5.1 min (bands at 121 k-points) on 16 vCPUs, summing to 11 min.", "BoltzTraP2, band interpolation and Boltzmann transport, 3 runs (24 atoms, 26 bands): from 26 s (359 irreducible k-points) to 29 s (230 irreducible k-points) on 4 vCPUs (AMD EPYC), summing to 84 s.", "Together these used 3.1 vCPU-hours."]}}